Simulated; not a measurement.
{"formula": "CaAu10Bi", "space_group": "Pmmm", "property": "orbital make-up of the electronic states", "method": {"name": "r²SCAN, with Löwdin's projections of the states", "program": "our DFT code", "known_error": "In our tests on 61 crystals, our DFT code and VASP agreed within 0.05 eV on a centre and 1 point on a share nine times in ten, but another choice of orbitals often changes a share by 10 to 60% of itself, and typically moves a centre by 0.1 eV, or by 0.3 for an early metal's d and 0.7 for a metal's p."}, "notes": ["Our DFT code projects the states on free atoms' orbitals, made orthogonal by Löwdin's method, and our own script averages over energy, so counts and shares are approximate.", "A shell's centre is the mean energy of the middle 80% of its filled states, over all its element's atoms, and its marks are the means around their 10% and 90% points. Its count includes its share of the bonds, so a formally empty shell has one too.", "Energies are from the Fermi level, and states are counted down to −12 eV, or −17 for Bi 6s and Bi 6p. A shell may have gaps between its marks, so its centre is a mean and needn't be a level. Weight in a distant band can pull a mark far out, and the centre too.", "Densities of states are of both spins, and are converged to about 5%, except beside narrow peaks and in dips. Those at the Fermi level are averaged over about 0.1 eV, so beside a steep edge they take in its tail.", "The empty d shell of Ca is projected on for the shares, and not for the counts.", "The d shell of Ca is wide enough to take in part of the neighbours' states, so its weight at the Fermi level can be too high.", "These states are calculated without spin–orbit coupling, which would split Au 5d and Bi 6p."], "caution": "Some of these results are doubtful; see the notes after them.", "structure": {"cell": {"a": 4.611, "b": 5.597, "c": 9.641}, "sites": [["Ca", "1a", 0, 0, 0], ["Au", "1d", 0.5, 0, 0.5], ["Au", "1f", 0.5, 0.5, 0], ["Au", "2q", 0, 0, 0.3339], ["Au", "2r", 0, 0.5, 0.1675], ["Au", "4v", 0.5, 0.2468, 0.2455], ["Bi", "1g", 0, 0.5, 0.5]], "relaxed_in": "r²SCAN", "starting_structure": "a calculated one from the Alexandria database"}, "values": {"filled_shells": {"Au 5d": {"electrons_per_atom": 9.8, "centre_eV": -4.33, "lower_mark_eV": -6.2, "upper_mark_eV": -2.5}, "Bi 6s": {"electrons_per_atom": 2.0, "centre_eV": -10.96, "lower_mark_eV": -11.5, "upper_mark_eV": -5.6}, "Bi 6p": {"electrons_per_atom": 3.3, "centre_eV": -2.58, "lower_mark_eV": -6.2, "upper_mark_eV": -0.2}}, "states_at_the_fermi_level_per_eV_per_atom": 0.35, "mean_states_per_eV_per_atom_in_ranges_from_the_fermi_level": {"−1.5 to 0 eV": 0.34, "−0.3 to 0 eV": 0.37, "0 to 0.3 eV": 0.32, "0 to 1.5 eV": 0.32}, "shares_at_the_fermi_level_percent": {"Bi 6p": 32, "Au 5d": 21, "Ca 3d": 6, "the rest": 41}, "states_at_the_fermi_level_per_eV_per_atom_of_its_element": {"Ca 3d": 0.23, "Au 5d": 0.089, "Bi 6s": 0.009, "Bi 6p": 1.32}}, "ground_state": {"method": "r²SCAN", "program": "our DFT code", "energy_above_hull_meV_per_atom": 47, "magnetic_order": "none"}, "notes_on_the_results": {"notes": ["Within 1.5 eV of the Fermi level the density of states, per eV and atom and averaged over about 0.1 eV, is highest (0.46) at −0.60 eV. Within 1.5 eV of the Fermi level it is lowest (0.26) at −1.45 eV.", "The rest of the states lies in shells that aren't named, such as most elements' outer s, or in no orbital, as between the atoms. At the Fermi level it is so large that the named shells are a poor description. Most metals' empty p shells aren't projected on, so their neighbours' counts and shares take in part of that weight."]}, "run_times": {"this_property": ["Our DFT code, r²SCAN single point with density of states, 2 runs (12 atoms, 224 k-points, 1,176-point k-mesh for the density of states): 40 to 41 s each on 16 vCPUs (AMD EPYC).", "Of these, the runs added for the analysis of the shells (methods run: r²SCAN) used 11 vCPU-minutes.", "Of these, the runs added for the analysis of the Fermi level (methods run: r²SCAN) used 11 vCPU-minutes.", "A calculation may also rest on runs that weren't added for it."]}}